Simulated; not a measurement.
{"formula": "Ti2CoRh", "space_group": "P4/mmm", "property": "plasma frequency and Fermi velocity", "method": {"name": "r²SCAN", "program": "The DFT code and BoltzTraP2 26.3.1", "known_error": "In our tests on 28 metals, its plasma frequencies missed the measured ones by 13% in the median and were mostly too high, most of all in the magnets Fe and FeSn, at 1.7 and 2.6 times the measured."}, "notes": ["BoltzTraP2 interpolated the bands from 330 irreducible k-points. The sums over the Fermi surface are at 300 K, without spin–orbit coupling. The plasma frequency is Drude's, unscreened. All electrons are taken to have one mean free path λ, which isn't calculated. Correlations that make electrons heavier are left out.", "These are the figures of the magnetic order that is given, and can change much with that order.", "The remaining notes are on the crystal's structure and ground state.", "r²SCAN puts the magnetic metals Cr, Fe and Co too low in energy beside many of their compounds, so one that has been made can seem unstable, most of all where that element is among its competing phases.", "r²SCAN can give a metal moments that are too large, or that the real one lacks, and can choose the wrong order."], "values": {"plasma_frequency_eV": 4.56, "rms_fermi_velocity_1e5_m_per_s": 3.88, "resistivity_times_mean_free_path_1e-16_ohm_m2": 9.75, "lowest_plasma_frequency_eV": 4.19, "highest_plasma_frequency_eV": 5.23, "resistivity_times_mean_free_path_along_best_axis_1e-16_ohm_m2": 7.41, "resistivity_times_mean_free_path_along_worst_axis_1e-16_ohm_m2": 11.6, "spin_polarisation_of_current_percent": 32}, "structure": {"cell": {"a": 4.31, "c": 3.05}, "sites": [["Ti", "2e", 0, 0.5, 0.5], ["Co", "1a", 0, 0, 0], ["Rh", "1c", 0.5, 0.5, 0]], "relaxed_in": "r²SCAN", "starting_structure": "a calculated one from the Alexandria database"}, "ground_state": {"method": "r²SCAN", "program": "dft", "energy_above_hull_meV_per_atom": 14, "magnetic_order": "ferromagnetic"}, "notes_on_the_results": {"notes": ["The plasma frequency is 4.19 eV in the ab plane and 5.23 along c, with a root mean square of 4.56.", "The resistivity times λ is 11.6 × 10⁻¹⁶ Ω m² in the ab plane and 7.41 along c, with a harmonic mean of 9.75.", "The mean plasma frequency is 3.71 eV for the majority spin and 2.65 eV for the minority spin, which add in squares. In these sums the two spins have 0.53 and 0.22 states per eV and atom, with root-mean-square velocities of 3.75 and 4.18 × 10⁵ m/s. With one relaxation time, the current's spin polarisation is 32%, in favour of the majority spin."]}, "run_times": {"this_property": ["r²SCAN single point with band energies, 3 runs (4 atoms, 3,744 k-points, spin-polarised): from 10 s (bands at 320 k-points) to 14 s (bands at 135 k-points) on 16 vCPUs, summing to 36 s.", "BoltzTraP2, band interpolation and Boltzmann transport, 2 runs (4 atoms): 8 s (11 bands, 135 irreducible k-points) and 8 s (13 bands, 330 irreducible k-points) on 4 vCPUs (AMD EPYC).", "Together these used 11 vCPU-minutes."]}}